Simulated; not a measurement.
{"formula": "YPbH", "space_group": "P-6m2", "property": "orbital make-up of the electronic states", "method": {"name": "r²SCAN, with Löwdin's projections of the states", "program": "our DFT code", "known_error": "In our tests on 61 crystals, our DFT code and VASP agreed within 0.05 eV on a centre and 1 point on a share nine times in ten, but another choice of orbitals often changes a share by 10 to 60% of itself, and typically moves a centre by 0.1 eV, or by 0.3 for an early metal's d and 0.7 for a metal's p."}, "notes": ["Our DFT code projects the states on free atoms' orbitals, made orthogonal by Löwdin's method, and our own script averages over energy, so counts and shares are approximate.", "A shell's centre is the mean energy of the middle 80% of its filled states, over all its element's atoms, and its marks are the means around their 10% and 90% points. Its count includes its share of the bonds, so a formally empty shell has one too.", "Energies are from the Fermi level, and states are counted down to −12 eV, or −17 for Y 4d, Pb 6s and Pb 6p. A shell may have gaps between its marks, so its centre is a mean and needn't be a level. Weight in a distant band can pull a mark far out, and the centre too.", "Densities of states are of both spins, and are converged to about 5%, except beside narrow peaks and in dips. Those at the Fermi level are averaged over about 0.1 eV, so beside a steep edge they take in its tail.", "The rest of the states lies in shells that aren't named, such as most elements' outer s, or in no orbital, as between the atoms. Most metals' empty p shells aren't projected on, so their neighbours' counts and shares take in part of that weight.", "The d shell of Y is wide enough to take in part of the neighbours' states, so its weight in the filled states and at the Fermi level can be too high.", "These states are calculated without spin–orbit coupling, which would split Pb 6p."], "values": {"filled_shells": {"Y 4d": {"electrons_per_atom": 2.0, "centre_eV": -2.78, "lower_mark_eV": -6.7, "upper_mark_eV": -0.8}, "Pb 6s": {"electrons_per_atom": 1.6, "centre_eV": -8.6, "lower_mark_eV": -9.9, "upper_mark_eV": -6.2}, "Pb 6p": {"electrons_per_atom": 2.6, "centre_eV": -1.95, "lower_mark_eV": -5.2, "upper_mark_eV": -0.8}, "H 1s": {"electrons_per_atom": 1.2, "centre_eV": -4.95, "lower_mark_eV": -5.8, "upper_mark_eV": -3.0}}, "states_at_the_fermi_level_per_eV_per_atom": 0.22, "mean_states_per_eV_per_atom_in_ranges_from_the_fermi_level": {"−1.5 to 0 eV": 0.28, "−0.3 to 0 eV": 0.22, "0 to 0.3 eV": 0.23, "0 to 1.5 eV": 0.34}, "shares_at_the_fermi_level_percent": {"Pb 6p": 51, "Y 4d": 43, "Pb 6s": 2, "H 1s": 1, "the rest": 3}, "states_at_the_fermi_level_per_eV_per_atom_of_its_element": {"Y 4d": 0.29, "Pb 6s": 0.016, "Pb 6p": 0.34, "H 1s": 0.005}}, "structure": {"cell": {"a": 3.683, "c": 5.152}, "sites": [["Y", "1a", 0, 0, 0], ["Pb", "1d", "1/3", "2/3", 0.5], ["H", "1e", "2/3", "1/3", 0]], "relaxed_in": "r²SCAN", "starting_structure": "a calculated one from the Alexandria database"}, "ground_state": {"method": "r²SCAN", "program": "our DFT code", "energy_above_hull_meV_per_atom": 0, "magnetic_order": "none"}, "notes_on_the_results": {"notes": ["Within 1.5 eV of the Fermi level the density of states, per eV and atom and averaged over about 0.1 eV, is highest (1.17) at the lower end of that range. Within 1.5 eV of the Fermi level it is lowest (0.19) at −0.90 eV."]}, "run_times": {"this_property": ["Our DFT code, r²SCAN single point with density of states (3 atoms, 847 k-points, 5,733-point k-mesh for the density of states): 9 s on 4 vCPUs (AMD EPYC)."]}}